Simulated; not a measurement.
{"formula": "C14H18Ag2I4N2", "space_group": "P-1", "property": "core-level shift in X-ray photoemission", "of": {"line": "N 1s", "reference": "TiN, in space group 225"}, "method": {"name": "r²SCAN without spin–orbit coupling, with a core electron taken out of one atom in a supercell of 80 atoms, and the valence electrons relaxed (ΔSCF). Our own script subtracts the reference crystal's result", "program": "VASP 6.6.1, with our DFT code and pydefect 0.10.1 for a charged supercell's images", "known_error": "Our only tests on halides were five lines of Cl, Br and I, whose shifts lay from 0.3 eV below rough measured ones to 1.7 above them, and in oxides with a gap most shifts were about 1 eV too high."}, "notes": ["The hole leaves the supercell charged. The screening part includes a correction of +0.54 eV for its periodic images, with the electrons' permittivity of 3.2 to 3.8 that our DFT code gives in r²SCAN.", "Counted from the valence band's top, as the known error's measurements of such crystals are too, a shift tells as much of that top as of the atom's charge. Counted from the Fermi level, as most spectra are, the line would lie higher by up to that top's real distance from the conduction band. The top is r²SCAN's, whose error differs between kinds of state, so a small shift between two crystals with unlike tops may be the functional's.", "If the valence band's top is mainly of the p states of I, spin–orbit coupling would raise it, and the shift with it, by tenths of an eV.", "A positive shift is a higher binding energy than the reference's. The initial-state part is from the level's depth in the ground state, and the screening part is positive where the hole is screened less well than in the reference. Satellites, vibrations and surfaces are left out.", "The level's depth is from the crystal's own cell, and the screening part from two runs of the supercell with the same settings, with the hole and without. There the hole's atom is a species of its own, and the others may have softer PAW files.", "The reference was calculated at its measured structure.", "The remaining notes are on the crystal's structure and ground state.", "r²SCAN+rVV10 puts Cu's and Ag's filled d levels too high, so such a compound's gap is typically 0.6 to 1.1 eV too narrow, and can close.", "With spin–orbit coupling a gap in r²SCAN+rVV10 is usually too narrow, so it needn't be nearer the real one than the gap without."], "values": {"binding_energy_from_the_valence_band_top_eV": 401.04, "binding_energy_shift_eV": 3.87, "initial_state_part_eV": 2.04, "screening_part_eV": 1.82, "counted_from": "the valence band's top", "reference_counted_from": "the Fermi level"}, "structure": {"cell": {"a": 7.229, "b": 8.255, "c": 9.219, "alpha": 90.7, "beta": 92.15, "gamma": 107.62}, "sites": [["Ag", "2i", 0.2429, 0.0056, 0.0051], ["C", "2i", 0.1106, 0.3398, 0.2548], ["C", "2i", 0.1227, 0.3616, 0.4051], ["C", "2i", 0.2257, 0.4662, 0.1705], ["C", "2i", 0.2517, 0.5061, 0.4677], ["C", "2i", 0.3534, 0.6083, 0.2378], ["C", "2i", 0.4219, 0.9231, 0.4672], ["C", "2i", 0.4933, 0.2225, 0.5478], ["N", "2i", 0.3664, 0.6248, 0.3838], ["H", "2i", 0.0136, 0.2248, 0.2041], ["H", "2i", 0.0369, 0.2661, 0.4755], ["H", "2i", 0.2198, 0.4548, 0.0532], ["H", "2i", 0.2703, 0.5313, 0.5841], ["H", "2i", 0.2991, 0.8869, 0.5387], ["H", "2i", 0.3693, 0.9531, 0.3612], ["H", "2i", 0.3667, 0.1879, 0.6151], ["H", "2i", 0.4497, 0.7101, 0.1786], ["H", "2i", 0.451, 0.2578, 0.4408], ["I", "2i", 0.0525, 0.1764, 0.8066], ["I", "2i", 0.4096, 0.7737, 0.8593]], "relaxed_in": "r²SCAN+rVV10", "starting_structure": "a measured one from the Crystallography Open Database"}, "ground_state": {"method": "r²SCAN+rVV10", "program": "our DFT code", "energy_above_hull_meV_per_atom": 146, "magnetic_order": "none"}, "run_times": {"this_property": ["Our DFT code, r²SCAN DFPT permittivity and Born charges with their ground state (40 atoms, 48 k-points, further k-points of its own for the field's response): 27 s on 16 vCPUs (AMD EPYC).", "pydefect, image-charge correction: 2 s on 4 vCPUs (AMD EPYC).", "Its runs, timed or not, include those on its reference."]}}